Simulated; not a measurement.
{"property": "core-level binding energies and their shifts (XPS)", "surface": "bare bixbyite In₂O₃(111)", "species": "HCOOH (formic acid), adsorbed whole. Its C is bonded to 1 O of the surface; 1 of its O is bonded to 2 In of the surface. Within the slab 2 In–O bonds opened.", "structure_from": "r²SCAN+rVV10 in our DFT code relaxed it, after a search with a learned potential. It's the lowest structure found in which the adsorbate stays whole, but the search also met a lower product of a reaction. In that functional it lies at -1.15 eV from the clean slab and the free adsorbate.", "series": ["Core levels after adsorption of HCOOH on bare oxides, changing the oxide", "Core levels after adsorption of HCOOH on bixbyite In₂O₃(111), changing how the surface is ended"], "slab": "The slab was cut from the bulk crystal, with 3 trilayers, of which the lowest is held. Its back is bare and relaxed. Here its cell has 74 O, 48 In, C and 2 H in all, on 1.78 nm², which makes 0.56 of the added species per nm².", "definition": "A binding energy is the energy that takes one electron out of that atom's core shell, with the other electrons relaxed and the nuclei held, as in the main line of an X-ray photoelectron spectrum (XPS). It counts from the clean face's vacuum level, with the substrate's own lines held where they are on the clean face, as spectra are aligned in practice. A measured spectrum counts from the sample's Fermi level, and so lies several eV lower, so it's the distances between the lines here, the substrate's included, that compare with one. A shift is this line less the other, so that a positive one is a higher binding energy. Its initial-state part is the change in the depth of the shell's Kohn–Sham level without a hole, and its final-state part is the rest, which is negative where the hole is better screened. Satellites, multiplets and vibrations are left out.", "method": "Plane-wave PAW DFT in VASP 6.6.1, in r²SCAN, HSE06 and PBEsol, all on that one structure, with a cutoff of 450 eV, real-space projectors, Gaussian smearing of 0.05 eV, the Γ point, and the Coulomb kernel cut off across the vacuum. The PAW files are O, In_d, C and H. Each energy is the difference of two self-consistent total energies, with and without the hole (ΔSCF). The hole is spherical and has no spin, and the rest of the core is frozen. The runs have no spin. The electron leaves the slab. Our own classical correction turns the thin slab, with a hole in every cell, into a thick solid with one hole. It treats the hole as a charge in a layered dielectric (after Komsa and Pasquarello, Phys. Rev. Lett. 110, 095505, 2013), whose permittivity is the slab's own answer to a field in r²SCAN. With a hole the bands' fillings are held, with few or no empty bands, so VASP's warnings of too few bands and of their order are expected. The energy is minimised until a step gains under 3 meV, or for at most 16 steps (twice, if those still gain over 30), in PBEsol from the ground state's orbitals, and then in each other functional from the last one's. That aims at the state which grows out of the ground state, though where the hole pulls an empty level down, electrons can drift into it. Charges are Bader's, from critic2, and count the hole's own. They're only a rough guide to a shift, since a hole makes its atom's basin swell, and the border between two atoms of one element moves easily. So a species' gain of Bader electrons overstates what the hole draws from the slab, most of all where its atom is bonded to the surface. A bond here is a distance within about 0.4 Å of the sum of two covalent radii.", "scale": "The calculation gives only differences, so each functional is made to match one measured line of each element, which no shift depends on: O 1s at 539.9 eV in H2O gas (as given by Ozaki et al., 2016); C 1s at 290.84 eV in CH4 gas (as given by Wang and Chong, 2025); In 3d5/2 at 443.9 eV from the Fermi level in indium (as given by the X-Ray Data Booklet), with HSE06 made to match r²SCAN on InMe3 gas instead. ", "known_errors": "Our lab check was on OH, water and small molecules on oxides, half of them on TiO₂. r²SCAN missed 14 measured shifts between two lines of one element in one sample by 0.30 eV on average, or 11% of their mean size (HSE06 by 0.31 eV and PBEsol by 0.29 eV), and by 1.1 at most, and had the right sign in 14 of the 14 of 0.2 eV or more. It missed 4 distances between lines of unlike elements by 0.34 eV on average, or 0.16% (HSE06 by 0.26 eV and PBEsol by 0.53 eV), and by 0.5 at most. That met our own marks. The scale of In is set in a metallic crystal, and carries over to other materials less well. On such scales r²SCAN's binding energies of gases were off from measurements by -0.1 to +0.1 eV for Sn, -1.2 to -0.3 eV for Ti, -1.1 to -0.3 eV for Cr, +0.3 to +0.4 eV for Fe and +0.2 to +0.9 eV for Co (at most 0.3%), and no other element was tested. A distance between such a line and another element's has that error too, and shifts between like compounds should be surer. On the molecules by which we chose the PAW files, r²SCAN's shifts differed on average from those of all-electron PySCF, whose whole core relaxes, by 0.03 eV for O (2%; 8 molecules; 0.05 eV in the final-state part alone), 0.05 eV for C (1%; 10 molecules; 0.03 eV in the final-state part alone) and 0.04 eV for In (2%; 3 molecules; 0.08 eV in the final-state part alone). In tests on a few insulators and semiconductors, a line moved by 0.03 eV on average and 0.16 at most with the holes twice as far apart, at the same coverage (21 holes, in PBEsol); by 0.03 eV on average and 0.10 at most with a thicker slab (9 holes, in PBEsol); by 0.01 eV on average and 0.08 at most with a finer k-mesh (15 holes, in PBEsol); by 0.03 eV on average and 0.13 at most with a cutoff of 600 eV and exact projectors (9 holes, in r²SCAN). Between our thin slabs of one compound, the distance of the substrate's own lines from each other varies by up to about 0.4 eV (0.7 in SrTiO₃). No shift of a surface species from a free molecule was checked against measurements, and such a one also has the error of the face's vacuum level. The lines are for this coverage, and include the field of the species in the other cells. In three PBEsol tests outside metals, a quarter of the coverage moved a line by 0.14 to 0.37 eV, or 14 to 27% of the species' change to the vacuum level. A line also depends on its structure: bonds 0.02 Å shorter moved one molecule's Hf 4f by 0.22 eV.", "substrate": {"about": "Its own lines are of a hole on one atom near the clean slab's middle, which is only 4 Å under its outermost atoms, moved by their initial-state shifts to the mean of that element's atoms there.", "binding_energy_eV": {"In 3d5/2": {"r²SCAN": 449.37, "HSE06": 449.38, "PBEsol": 449.3}, "O 1s": {"r²SCAN": 534.94, "HSE06": 534.9, "PBEsol": 535.11}}, "standard_deviation_of_those_atoms'_levels_in_r²SCAN_eV": {"In": 0.1, "O": 0.14}, "electronic_permittivity_in_the_slab's_middle_in_r²SCAN": 4.5, "change_of_the_vacuum_level_from_the_clean_face's_in_r²SCAN_eV": 0.14}, "lines": [{"line": "O 1s", "atom": "O1", "which_is": "O in HCOOH, bonded to C, and to 2 In of the surface", "atoms_like_it_with_itself": 1, "bond_lengths_ang": {"C": [1.43], "surface In": [2.17, 2.19]}, "height_over_the_clean_face's_outermost_heavy_atom_ang": 0.1, "binding_energy_eV": {"r²SCAN": 535.82, "HSE06": 535.75, "PBEsol": 536.01}, "shifts": [{"from": "the substrate's own line", "eV": {"r²SCAN": 0.88, "HSE06": 0.85, "PBEsol": 0.9}, "initial-state_part_in_r²SCAN_eV": 0.08, "final-state_part_in_r²SCAN_eV": 0.8}, {"from": "free HCOOH's O bonded to C", "eV": {"HSE06": -3.12, "PBEsol": -2.95}, "initial-state_part_in_r²SCAN_eV": -0.23, "final-state_part_in_r²SCAN_eV": -2.83}], "in_r²SCAN": {"bader_charge_without_and_with_the_hole_e": [-1.23, -0.75], "species'_gain_of_bader_electrons_with_the_hole": 0.41, "correction_for_the_hole's_images_already_included_eV": 1.76}}, {"line": "C 1s", "atom": "C2", "which_is": "C in HCOOH, bonded to H and 2 O, and to O of the surface", "atoms_like_it_with_itself": 1, "bond_lengths_ang": {"H": [1.1], "O": [1.41, 1.43], "surface O": [1.36]}, "height_over_the_clean_face's_outermost_heavy_atom_ang": 1.3, "binding_energy_eV": {"r²SCAN": 293.29, "HSE06": 293.34, "PBEsol": 293.26}, "shifts": [{"from": "free HCOOH's C bonded to H and 2 O", "eV": {"r²SCAN": -2.44, "HSE06": -2.57, "PBEsol": -2.33}, "initial-state_part_in_r²SCAN_eV": -0.2, "final-state_part_in_r²SCAN_eV": -2.24}], "in_r²SCAN": {"bader_charge_without_and_with_the_hole_e": [1.64, 0.45], "species'_gain_of_bader_electrons_with_the_hole": 0.82, "correction_for_the_hole's_images_already_included_eV": 1.88}}, {"line": "O 1s", "atom": "O3", "which_is": "O in HCOOH, bonded to H and C", "atoms_like_it_with_itself": 1, "bond_lengths_ang": {"H": [0.96], "C": [1.41]}, "height_over_the_clean_face's_outermost_heavy_atom_ang": 1.9, "binding_energy_eV": {"r²SCAN": 537.19, "HSE06": 537.13, "PBEsol": 537.26}, "shifts": [{"from": "the substrate's own line", "eV": {"r²SCAN": 2.25, "HSE06": 2.23, "PBEsol": 2.15}, "initial-state_part_in_r²SCAN_eV": 0.08, "final-state_part_in_r²SCAN_eV": 2.17}, {"from": "free HCOOH's O bonded to H and C", "eV": {"r²SCAN": -3.57, "HSE06": -3.62, "PBEsol": -3.51}, "initial-state_part_in_r²SCAN_eV": -1.84, "final-state_part_in_r²SCAN_eV": -1.73}], "in_r²SCAN": {"bader_charge_without_and_with_the_hole_e": [-1.19, -0.75], "species'_gain_of_bader_electrons_with_the_hole": 0.28, "correction_for_the_hole's_images_already_included_eV": 1.96}}, {"line": "In 3d5/2", "atom": "In4", "which_is": "surface In bonded to 5 O, and to O of the species", "atoms_like_it_with_itself": 2, "bond_lengths_ang": {"O": [2.14, 2.14, 2.24, 2.24, 2.28], "species O": [2.19]}, "height_over_the_clean_face's_outermost_heavy_atom_ang": -0.8, "binding_energy_eV": {"r²SCAN": 449.09, "HSE06": 449.07, "PBEsol": 449.08}, "shifts": [{"from": "the substrate's own line", "eV": {"r²SCAN": -0.28, "HSE06": -0.31, "PBEsol": -0.22}, "initial-state_part_in_r²SCAN_eV": -0.44, "final-state_part_in_r²SCAN_eV": 0.16}], "in_r²SCAN": {"bader_charge_without_and_with_the_hole_e": [1.95, 2.38], "range_of_the_like_atoms'_initial-state_shifts_from_this_one_eV": [0.0, 0.18], "correction_for_the_hole's_images_already_included_eV": 1.67}}, {"line": "O 1s", "atom": "O5", "which_is": "surface O bonded to In, and to C of the species", "atoms_like_it_with_itself": 1, "bond_lengths_ang": {"In": [2.08], "species C": [1.36]}, "height_over_the_clean_face's_outermost_heavy_atom_ang": 1.0, "binding_energy_eV": {"r²SCAN": 535.46, "HSE06": 535.4, "PBEsol": 535.64}, "shifts": [{"from": "the substrate's own line", "eV": {"r²SCAN": 0.52, "HSE06": 0.5, "PBEsol": 0.53}, "initial-state_part_in_r²SCAN_eV": -0.71, "final-state_part_in_r²SCAN_eV": 1.23}], "in_r²SCAN": {"bader_charge_without_and_with_the_hole_e": [-1.24, -0.72], "correction_for_the_hole's_images_already_included_eV": 1.84}}], "agreement_of_the_functionals": {"shifts_whose_sign_they_agree_on": 7, "shifts_whose_sign_they_disagree_on": 0, "their_mean_span": "0.11 eV, or 6% of the shifts' mean size"}, "clean_face's_top_atoms'_binding_energies_in_r²SCAN_eV": ["O bonded to 3 In, 0.0 Å deep: 534.11", "In bonded to 6 O, 0.8 Å deep: 448.85", "In bonded to 6 O, 1.1 Å deep: 449.18", "In bonded to 5 O, 0.9 Å deep: 449.55", "O bonded to 4 In, 1.8 Å deep: 534.76", "O bonded to 3 In, 0.4 Å deep: 534.51", "O bonded to 3 In, 0.5 Å deep: 534.94"], "structure": {"about": "In Å, with z along the outward normal. The atoms with lines are numbered, and the rest of the species and the slab's nearest atoms follow.", "cell_ang": [[14.324, 0.0, 0.0], [-7.162, 12.405, 0.0], [0.0, 0.0, 21.0]], "atoms": ["O1 0.00 0.00 0.00", "C2 -0.78 0.26 1.17", "O3 -0.12 1.35 1.80", "In4 1.57 1.24 -0.90", "O5 -2.06 0.55 0.84", "H -0.81 1.99 2.00", "H -0.72 -0.62 1.82", "In -1.87 1.44 -1.04", "O 1.61 3.24 -0.14", "O 3.26 0.15 -0.14", "In -0.25 -1.70 -1.32", "O 3.16 2.12 -2.21", "O -0.11 2.09 -2.09", "O 1.48 -0.64 -2.19", "O -2.05 -0.50 -1.99", "O -1.92 3.55 -0.55", "O 1.31 -2.90 -0.52", "In 3.34 3.95 -1.11", "In 3.00 -1.71 -1.11", "In 4.87 1.05 -1.24", "In 0.00 4.18 -1.21", "O -3.80 1.94 -1.78", "O -1.81 -2.97 -0.64"]}, "run_times": ["the ground state of a slab in VASP, in PBEsol and then r²SCAN and then HSE06, with its answer to a field (125 atoms): 4,129 s on 16 vCPUs (AMD EPYC).", "a core hole of a slab in VASP, in PBEsol and then r²SCAN and then HSE06, 5 runs (125 atoms): 2,012 to 2,685 s each on 16 vCPUs (AMD EPYC, Intel Xeon)."]}